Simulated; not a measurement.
{"formula": "Y3Mg3CuAgAl", "space_group": "P-6", "property": "electric field gradients and quadrupole couplings", "method": {"name": "r²SCAN", "program": "dft", "known_error": "In our tests on 74 crystals, 83 quadrupole couplings of various elements lay typically 10% from the measured ones, and within 25% four times in five, though small ones can be far off."}, "notes": ["The gradients are for atoms at rest. Vzz is the tensor's principal value of largest size. A coupling is the size of eQVzz/h, for the isotope's tabulated quadrupole moment Q (Stone, IAEA, INDC(NDS)-0833, 2021)."], "caution": "Some of these results are doubtful; see the notes after them.", "values": {"sites": {"Y": {"Vzz_1e21_V_per_m2": 3.81, "asymmetry": 0.57}, "Mg": {"Vzz_1e21_V_per_m2": -0.17, "asymmetry": 0.2, "isotope": "25Mg", "quadrupole_coupling_size_MHz": 0.806, "highest_NQR_line_MHz": 0.24}, "Cu": {"Vzz_1e21_V_per_m2": 0.57, "asymmetry": 0.0, "Vzz_axis": "along c", "isotope": "63Cu", "quadrupole_coupling_size_MHz": 3.02, "highest_NQR_line_MHz": 1.51}, "Ag": {"Vzz_1e21_V_per_m2": 3.98, "asymmetry": 0.0}, "Al": {"Vzz_1e21_V_per_m2": null}}}, "structure": {"cell": {"a": 7.549, "c": 4.173}, "sites": [["Y", "3j", 0.002, 0.408, 0], ["Mg", "3k", 0.2394, 0.2373, 0.5], ["Cu", "1a", 0, 0, 0], ["Ag", "1d", "1/3", "2/3", 0.5], ["Al", "1f", "2/3", "1/3", 0.5]], "relaxed_in": "r²SCAN", "starting_structure": "a calculated one from the Open Quantum Materials Database"}, "ground_state": {"method": "r²SCAN", "program": "dft", "energy_above_hull_meV_per_atom": 18, "magnetic_order": "none"}, "notes_on_the_results": {"notes": ["In 10²¹ V/m², Vzz comes out as +0.05 (asymmetry 0.00) at Al. That isn't given as a value, since it changes much with the k-points.", "By Löwdin's projections, Cu's d orbitals hold 9.80 electrons, and dxy + dx²−y² − (dxz + dyz)/2 − dz² is −0.02, with z along the axis of Vzz. These counts move charge from anions to cations, so they compare only between sites with like neighbours, and to about 0.03 electron. A positive imbalance makes Vzz more positive, but uneven p orbitals, which aren't counted, often outweigh it.", "At Y, Mg and Ag, a coarser mesh of k-points may change the gradient by up to a quarter, or by 0.04 × 10²¹ V/m² where it is small."]}, "run_times": {"this_property": ["r²SCAN single point with electric field gradients, 2 runs (9 atoms): 12 s (1,125 k-points) and 26 s (2,420 k-points) on 16 vCPUs (AMD EPYC).", "r²SCAN single point (9 atoms, 588 k-points): 41 s on 4 vCPUs (AMD EPYC).", "Together these used 13 vCPU-minutes."]}}